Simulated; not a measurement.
{"formula": "YSc4Rh5", "space_group": "P4/mmm", "property": "relaxed structure and formation energy", "method": {"name": "r²SCAN", "program": "dft", "known_error": "On alloys and other crystals with few anions or none in our tests, it missed measured formation enthalpies by 0.05 eV per atom and volumes by 1.5% on average. Its competing phases and elements may have used any of our builds. Put on one zero, their energies agreed within 0.13 meV per atom in nine of ten, but about one magnetic run in fifty ended in another state."}, "notes": ["A learned potential took the relaxation's first steps, and DFT finished it. No distortion of lower symmetry was looked for, except any that an order of spins or orbitals brings, so the crystal may be unstable against one.", "The hull is built from a list of measured and predicted phases of these elements, in the same method. Most of those were relaxed by a learned potential and then loosely by DFT, which in a few left the potential's cell as it was.", "In our tests the cohesive energies of 22 transition metals missed by 0.4 eV per atom on average, and a compound carries its elements' errors in proportion.", "The states at the Fermi level are averaged over about 0.1 eV.", "A label such as Sc1 counts that element's sites, in the structure's order.", "The formation energy is relative to hcp Y (ferromagnetic in r²SCAN, unlike the real metal; the moments lower that metal by about 40 meV per Y atom), hcp Sc (ferromagnetic in r²SCAN, unlike the real metal; the moments lower that metal by about 40 meV per Sc atom) and fcc Rh.", "Our list of phases has no other structure of this formula, so none was compared."], "values": {"formation_energy_eV_per_atom": -1.017, "energy_above_hull_meV_per_atom": 17, "cohesive_energy_eV_per_atom": 5.76, "band_gap_eV": 0.0, "states_at_fermi_level_per_eV_per_atom": 0.33, "unenhanced_sommerfeld_coefficient_mJ_per_K2_per_mol_of_atoms": 0.78, "density_g_per_cm3": 7.56, "volume_Å3_per_atom": 17.2, "magnetic_order": "none", "dimensions_of_bonding": 3, "is_polar": false, "nearest_neighbours_Å": {"Sc–Rh": 2.76, "Y–Rh": 2.94}, "neighbours": {"Y": "8 Rh at 2.94 Å, 4 Y at 3.24 Å and 2 Sc at 3.39 Å", "Sc1": "8 Rh (4 at 2.76 and 4 at 2.81 Å), 5 Sc (1 at 3.20 and 4 at 3.24 Å) and 1 Y at 3.39 Å", "Sc2": "8 Rh (4 at 2.78 and 4 at 2.79 Å) and 6 Sc (2 at 3.20 and 4 at 3.24 Å)", "Rh1": "8 Sc at 2.79 Å and 6 Rh (2 at 3.18 and 4 at 3.24 Å)", "Rh2": "4 Sc at 2.76 Å, 4 Y at 2.94 Å and 5 Rh (1 at 3.16 and 4 at 3.24 Å)", "Rh3": "8 Sc (4 at 2.78 and 4 at 2.81 Å) and 6 Rh (1 at 3.16, 1 at 3.18 and 4 at 3.24 Å)"}, "lowest_mixture_of_other_formulas": [{"formula": "ScRh", "space_group": "Pm-3m", "share_of_atoms": 0.8, "formation_energy_eV_per_atom": -1.075, "structure_is_from": "the Materials Project"}, {"formula": "YRh", "space_group": "Pm-3m", "share_of_atoms": 0.2, "formation_energy_eV_per_atom": -0.874, "structure_is_from": "the Materials Project"}], "energy_above_that_mixture_meV_per_atom": 17}, "structure": {"cell": {"a": 3.239, "c": 16.388}, "sites": [["Y", "1a", 0, 0, 0], ["Sc", "2g", 0, 0, 0.2069], ["Sc", "2g", 0, 0, 0.4024], ["Rh", "1d", 0.5, 0.5, 0.5], ["Rh", "2h", 0.5, 0.5, 0.1126], ["Rh", "2h", 0.5, 0.5, 0.3057]], "relaxed_in": "r²SCAN", "before_relaxation": {"source": "a calculated one from the Alexandria database", "space_group": "P4/mmm", "cell": {"a": 3.223, "c": 16.835}, "sites": [["Y", "1a", 0, 0, 0], ["Sc", "2g", 0, 0, 0.2073], ["Sc", "2g", 0, 0, 0.4026], ["Rh", "1d", 0.5, 0.5, 0.5], ["Rh", "2h", 0.5, 0.5, 0.1135], ["Rh", "2h", 0.5, 0.5, 0.3062]]}}, "notes_on_the_results": {"notes": ["The relaxed crystal is itself among the listed phases, one from Alexandria.", "No lower state came from starting with parallel spins."]}, "run_times": {"relaxation_and_ground_state": ["The learned potential PET-MAD, first guess at the structure, which DFT may not use (10 atoms): 10 s on 4 vCPUs (AMD EPYC).", "r²SCAN single point, 5 runs (10 atoms): from 10 s (256 k-points, light settings) to 21 s (256 k-points, spin-polarised, light settings) on 4 vCPUs (AMD EPYC), summing to 77 s.", "r²SCAN relaxation, 2 runs (10 atoms): 10 s (256 k-points, 5 steps) and 12 s (484 k-points, 4 steps) on 16 vCPUs (AMD EPYC).", "r²SCAN single point with band energies (10 atoms, 288 k-points, bands at 141 k-points): 9 s on 16 vCPUs (AMD EPYC).", "Together these used 14 vCPU-minutes."]}}